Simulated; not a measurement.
{"formula": "Cs2MnCl5", "space_group": "I4mm", "property": "refractive index and optical absorption", "method": {"name": "r²SCAN+U+rVV10 by independent particles, moved to HSE06's gap, without excitons, local fields, phonons or spin–orbit coupling", "program": "dft", "known_error": "We have no test on magnets, and in our tests on 54 other crystals with direct gaps over 1.2 eV, it missed the refractive index measured below the gap by 3% on average."}, "notes": ["In a magnet one shift for all transitions is crude, and those within an ion's own shell, which colour many such crystals, are missing.", "The onsets share the error of HSE06's gap. In our tests on 44 magnetic insulators of 3d metals, HSE06 missed the measured gap, mostly an edge of absorption, by 0.7 eV on average, and was usually too wide.", "Coordinates of k are in the reciprocal axes of the conventional cell.", "The remaining notes are on the crystal's structure and ground state.", "In our tests on five chlorides and bromides, the gap in r²SCAN with a U was up to 1.5 eV too narrow.", "r²SCAN+U+rVV10 can choose the wrong magnetic order, or give one to a crystal that really has none."], "values": {"refractive_index_at_long_wavelengths": 1.76, "electronic_permittivity": 3.11, "refractive_index_at_589_nm": 1.95, "refractive_index_at_589_nm_by_polarisation": {"across c": 2.03, "along c": 1.79}, "birefringence_at_long_wavelengths": 0.145, "birefringence_at_589_nm": 0.238, "abbe_number": null, "onset_of_direct_absorption_at_1_per_μm_eV": 2.3, "onset_above_band_gap_eV": 0.32, "onset_of_direct_absorption_at_10_per_μm_eV": 2.33, "direct_absorption_at_589_nm_per_μm": 0, "efficiency_of_an_ideal_solar_cell_0.5_μm_thick_by_direct_absorption_percent": 13.0}, "structure": {"cell": {"a": 7.249, "c": 9.93}, "sites": [["Cs", "4b", 0, 0.5, 0], ["Mn", "2a", 0, 0, 0.2176], ["Cl", "2a", 0, 0, 0.9787], ["Cl", "8c", 0.2219, 0.2219, 0.254]], "relaxed_in": "r²SCAN+U+rVV10 (U = 1.7 eV on Mn)", "starting_structure": "a calculated one from the Alexandria database"}, "ground_state": {"method": "r²SCAN+U+rVV10", "program": "dft", "energy_above_hull_meV_per_atom": 25, "magnetic_order": "ferromagnetic"}, "notes_on_the_results": {"notes": ["Every transition is moved up by 1.10 eV, which makes the least direct gap 2.30 eV, as in HSE06. The band gap in HSE06 is 1.98 eV, and without phonons nothing is absorbed between the two.", "The transition across r²SCAN+U+rVV10's least direct gap, at a point near k = (0.17, 0.17, 0), is weak: its Kane energy 2|p|²/m is 0.04 eV, as a mean over polarisations (0.06 across c and 0.02 along c). No transition at that point up to 3.0 eV higher has a mean Kane energy of 1 eV. But absorption is strong just above that gap, so the transition across the least direct gap doesn't describe the edge.", "Up to 9 eV, the mean ε₂, smoothed by 0.1 eV, has 7 peaks, of which the lowest in energy and the most prominent are 1.4 at 2.4 eV, 1.5 at 2.9 eV, 2.2 at 5.0 eV and 2.0 at 6.3 eV.", "The mean index doesn't rise from 656 nm to 486, where it is 1.87 and 1.68, so it has no Abbe number.", "Sunlight (AM1.5G) offers 15.0 mA/cm² above the band gap of 1.98 eV, of which a film 500 nm thick on a mirror, with no reflection at its front, absorbs 8.5 by direct transitions. With only the radiative loss of a perfect absorber with that gap, a film's efficiency would be 13.0%. With so indirect a gap a real film also absorbs with a phonon's help, as silicon does, and could be far more efficient.", "The remaining notes are on the crystal's structure and ground state.", "Another structure of this formula, one from our own calculations in space group P4/mmm, lies 22 meV per atom below the crystal."]}, "run_times": {"this_property": ["HSE06 single point with band energies (8 atoms, 3×3×3 k-mesh, bands at 5 k-points, spin-polarised): 35 s on 16 vCPUs (Intel Xeon).", "r²SCAN+U+rVV10 single point with independent-particle optics (8 atoms, 256 k-points, 128-point k-mesh for the optics, 87 bands, k·p interpolation between the k-points, spin-polarised): 2.4 min on 4 vCPUs (Intel Xeon).", "r²SCAN+U+rVV10 single point with independent-particle optics (8 atoms, 256 k-points, 1 k-point for the optics, 19 empty bands, spin-polarised): 44 s on 16 vCPUs (Intel Xeon).", "Together these used 31 vCPU-minutes."]}}